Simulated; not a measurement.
{"formula": "NaPdBr4", "space_group": "P2_1/c", "property": "refractive index and optical absorption", "method": {"name": "r²SCAN+rVV10 by independent particles, moved to HSE06's gap, without excitons, local fields, phonons or spin–orbit coupling", "program": "dft", "known_error": "We have no test on magnets, and in our tests on 54 other crystals with direct gaps over 1.2 eV, it missed the refractive index measured below the gap by 3% on average."}, "notes": ["The onsets share the error of HSE06's gap. In our one test on a magnet of a 4d or 5d metal HSE06's gap was about 2 eV wider than the measured one, and in 44 magnetic insulators of 3d metals it missed by 0.7 eV on average.", "The remaining notes are on the crystal's structure and ground state.", "Without a U, the gap in r²SCAN+rVV10 of a compound with moments on an open d shell can be several times too narrow.", "r²SCAN+rVV10 can choose the wrong magnetic order, or give one to a crystal that really has none."], "caution": "Some of these results are doubtful; see the notes after them.", "values": {"refractive_index_at_long_wavelengths": 2.53, "electronic_permittivity": 6.42, "refractive_index_at_589_nm": 3.04, "refractive_index_at_589_nm_by_polarisation": {"at 48° from b": 2.93, "at 44° from a": 3.07, "at 43° from c": 3.12}, "birefringence_at_long_wavelengths": 0.333, "birefringence_at_589_nm": 0.188, "abbe_number": null, "onset_of_direct_absorption_at_1_per_μm_eV": 1.54, "onset_above_band_gap_eV": 0.04, "onset_of_direct_absorption_at_10_per_μm_eV": 1.64, "direct_absorption_at_589_nm_per_μm": 6.6, "efficiency_of_an_ideal_solar_cell_0.5_μm_thick_by_direct_absorption_percent": 30.6}, "structure": {"cell": {"a": 7.028, "b": 3.911, "c": 12.121, "beta": 105.39}, "sites": [["Na", "2a", 0, 0, 0], ["Pd", "2d", 0.5, 0, 0.5], ["Br", "4e", 0.1594, 0.0012, 0.3716], ["Br", "4e", 0.413, 0.0421, 0.1233]], "relaxed_in": "r²SCAN+rVV10", "starting_structure": "a calculated one from the Alexandria database"}, "ground_state": {"method": "r²SCAN+rVV10", "program": "dft", "energy_above_hull_meV_per_atom": 37, "magnetic_order": "antiferromagnetic"}, "notes_on_the_results": {"notes": ["Every transition is moved up by 0.84 eV, which makes the least direct gap 1.52 eV, as in HSE06. That is also its band gap, to within 0.02 eV.", "The transition across r²SCAN+rVV10's least direct gap is forbidden or nearly so: its Kane energy 2|p|²/m is under 0.01 eV. The first transition at that point whose mean Kane energy is 1 eV or more lies 1.69 eV higher.", "Some polarisation reaches 1 per μm at 1.53 eV, and at 1.65 eV all of them do, a spread of 0.12 eV. The first polarisation lies at 15° from b and the last perpendicular to the bc plane, 87° apart.", "Up to 9 eV, the mean ε₂, smoothed by 0.1 eV, has peaks of 4.6 at 1.7 eV, 7.6 at 2.9 eV and 4.5 at 4.4 eV.", "Light of 589 nm lies above the direct gap, so the index there is the real part of a complex one, which we haven't tested and which can change fast with the wavelength. The mean index rises by 0.3009 from 656 to 486 nm, for an Abbe number of 6.8, which doesn't count, since the crystal absorbs at or near those wavelengths.", "Sunlight (AM1.5G) offers 28.9 mA/cm² above the band gap of 1.50 eV, of which a film 500 nm thick on a mirror, with no reflection at its front, absorbs 27.6. With only the radiative loss of a perfect absorber with that gap, a film's efficiency would be 30.6%. That is as uncertain as the absorption near the edge.", "The shift exceeds the gap that it corrects, so the strength of the absorption near the edge is uncertain. Where that absorption is strong, the index is uncertain too, even at long wavelengths. In a magnet one shift for all transitions is crude, and those within an ion's own shell, which colour many such crystals, are missing. Its magnetic order, with its orbitals, has less symmetry than the given structure, and so adds to any difference between polarisations. Domains, or warmth, would average that part out. Local fields would lower the index and the absorption most for light polarised perpendicular to its layers. In our tests on four layered semiconductors, that index less the one within the layers was 0.2 to 0.6 too high, so a large birefringence may be half the real one, and a small one many times too small or of the wrong sign."]}, "run_times": {"this_property": ["HSE06 single point with band energies (48 atoms, 4 k-points, bands at 10 k-points, spin-polarised): 4.1 min on 32 vCPUs (Intel Xeon).", "r²SCAN+rVV10 single point with independent-particle optics (48 atoms, 36 k-points, 489 bands, k·p interpolation between the k-points, spin-polarised): 9.2 min on 16 vCPUs (Intel Xeon).", "r²SCAN+rVV10 single point with independent-particle optics (48 atoms, 36 k-points, 1 k-point for the optics, 112 empty bands, spin-polarised): 3.8 min on 16 vCPUs (Intel Xeon).", "Together these used 5.6 vCPU-hours."]}}